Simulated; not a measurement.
{"formula": "C12H12Br6N6Re", "space_group": "P-1", "property": "magnetic ground state among collinear orders", "method": {"name": "r²SCAN+rVV10", "program": "dft", "known_error": "On insulators without a U in our tests, it told rightly whether a magnet has a net moment or is an antiferromagnet in 124 of 135, missed measured ordered moments by 0.4 μB on average, and gave an order to 9 of 22 that really have none. Its competing phases and elements may have used any of our builds. Put on one zero, their energies agreed within 0.13 meV per atom in nine of ten, but about one magnetic run in fifty ended in another state."}, "notes": ["The moments are spins alone, and a site's is that within a sphere whose radius is about 0.4 of its atom's shortest bond.", "A label such as Br1 counts that element's sites, in the structure's order.", "The values with spin–orbit coupling rest on a further run, with no atom moved and the spins started along c. All the others leave it out.", "Without a U, the gap in r²SCAN+rVV10 of a compound with moments on an open d shell can be several times too narrow.", "With spin–orbit coupling a gap in r²SCAN+rVV10 is usually too narrow, so it needn't be nearer the real one than the gap without.", "The magnetic orders were compared without spin–orbit coupling, which is strong on Re, and can change which is lowest."], "caution": "Some of these results are doubtful; see the notes after them.", "values": {"magnetic_order": "antiferromagnetic", "kind_of_order_is_decided_in_this_method": true, "net_moment_μB_per_formula_unit": 0.0, "site_moments_μB": {"Re": [1.97, -1.97], "Br1": [0.05, -0.05], "Br2": [0.04, -0.04]}, "with_spin_orbit": {"sizes_of_spin_moments_μB": {"Re": 1.92}}, "without_it_on_the_same_k_points": {"sizes_of_spin_moments_μB": {"Re": 1.97}}, "list_of_orders": [{"order": "the ground state's order (spins opposed in all of the Re–Re pairs at 7.31 Å, all at 8.04 Å and all at 8.62 Å)", "energy_meV_per_magnetic_atom": -1.8}, {"order": "spins opposed in all of the Re–Re pairs at 7.31 Å, none at 8.04 Å and all at 8.62 Å", "energy_meV_per_magnetic_atom": -1.8}, {"order": "spins opposed in all of the Re–Re pairs at 7.31 Å, none at 8.04 Å and none at 8.62 Å", "energy_meV_per_magnetic_atom": -0.9}, {"order": "spins opposed in none of the Re–Re pairs at 7.31 Å, none at 8.04 Å and all at 8.62 Å", "energy_meV_per_magnetic_atom": -0.9}, {"order": "parallel spins", "energy_meV_per_magnetic_atom": 0}]}, "structure": {"cell": {"a": 7.306, "b": 8.038, "c": 8.622, "alpha": 86.89, "beta": 77.81, "gamma": 83.64}, "sites": [["Re", "1a", 0, 0, 0], ["C", "2i", 0.1968, 0.4082, 0.5264], ["C", "2i", 0.2316, 0.5466, 0.5992], ["C", "2i", 0.2464, 0.3908, 0.3599], ["C", "2i", 0.322, 0.6669, 0.4976], ["C", "2i", 0.3337, 0.5108, 0.2591], ["C", "2i", 0.3728, 0.6495, 0.3323], ["N", "2i", 0.3846, 0.8145, 0.5228], ["N", "2i", 0.4609, 0.7886, 0.278], ["N", "2i", 0.4682, 0.8869, 0.3917], ["H", "2i", 0.1267, 0.31, 0.599], ["H", "2i", 0.1903, 0.5619, 0.7263], ["H", "2i", 0.2117, 0.2803, 0.3098], ["H", "2i", 0.3679, 0.4987, 0.1316], ["H", "2i", 0.3749, 0.8715, 0.628], ["H", "2i", 0.4807, 0.1761, 0.8356], ["Br", "2i", 0.0224, 0.9844, 0.2872], ["Br", "2i", 0.1237, 0.2823, 0.9736], ["Br", "2i", 0.3332, 0.8561, 0.9213]], "relaxed_in": "r²SCAN+rVV10", "starting_structure": "a measured one from the Crystallography Open Database"}, "ground_state": {"method": "r²SCAN+rVV10", "program": "dft", "energy_above_hull_meV_per_atom": 248}, "notes_on_the_results": {"notes": ["By their coarse meshes of k-points, the list's energies can be several meV off.", "Spins are opposed in all of the Re–Re pairs at 7.31 Å and in all at 8.04 Å. The spins form alternating (111) layers, 5.1 Å apart. With its spins parallel, the net moment is 3.00 μB per formula unit, which counts the spin outside the spheres too. The spins lie 7.3 Å or more apart and hardly couple, so they would be paramagnetic at all but the lowest temperatures.", "This is the lowest state found from nine collinear starts. The list's distances and energies, per Re, are from rougher runs with fewer k-points, on the structure relaxed from parallel spins. With the full k-points, and relaxed only where that promised a gain, this state lies 1.8 meV per Re below parallel spins. Relaxing this order promised next to no gain, so its structure is the one to which the parallel start relaxed. The list leaves out further states, from −0.9 up.", "Other spin states of Re were relaxed from the one that is given, of a net 3 μB per Re, with any net moment held. They kept its symmetry, so another distortion could lower them. The state of 1 μB lies 591 meV per Re higher.", "The ground state's band edges weren't searched for again with spin–orbit coupling, so its gap with that may be too wide."]}}